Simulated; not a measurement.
{"formula": "Mg4GeSe6", "space_group": "Cc", "property": "relaxed structure and formation energy", "method": {"name": "r²SCAN+rVV10", "program": "dft"}, "notes": ["A learned potential took the relaxation's first steps, and DFT finished it. No distortion of lower symmetry was looked for, except any that an order of spins or orbitals brings, so the crystal may be unstable against one.", "The hull is built from a list of measured and predicted phases of these elements, in the same method. Most of those were relaxed by a learned potential and then loosely by DFT, which in a few left the potential's cell as it was.", "A label such as Mg1 counts that element's sites, in the structure's order.", "The formation energy is relative to hcp Mg, diamond Ge and trigonal Se.", "Our list of phases has no other structure of this formula, so none was compared.", "The gap in r²SCAN+rVV10 is typically 20 to 30% too narrow, by our tests."], "structure": {"cell": {"a": 12.743, "b": 7.24, "c": 12.753, "beta": 110.14}, "sites": [["Mg", "4a", 0, 0.0903, 0], ["Mg", "4a", 0.135, 0.3245, 0.3515], ["Mg", "4a", 0.3235, 0.3864, 0.6931], ["Mg", "4a", 0.3465, 0.1138, 0.0046], ["Ge", "4a", 0.0702, 0.2198, 0.752], ["Se", "4a", 0.1197, 0.4801, 0.6715], ["Se", "4a", 0.1408, 0.0483, 0.2045], ["Se", "4a", 0.147, 0.2813, 0.9437], ["Se", "4a", 0.3234, 0.2403, 0.5078], ["Se", "4a", 0.3768, 0.2638, 0.1991], ["Se", "4a", 0.4527, 0.2785, 0.889]], "relaxed_in": "r²SCAN+rVV10", "before_relaxation": {"source": "a calculated one from the Alexandria database", "space_group": "Cc", "cell": {"a": 12.914, "b": 7.325, "c": 12.925, "beta": 110.01}, "sites": [["Mg", "4a", 0, 0.0911, 0], ["Mg", "4a", 0.1364, 0.3276, 0.353], ["Mg", "4a", 0.3282, 0.3886, 0.6938], ["Mg", "4a", 0.3456, 0.1152, 0.0022], ["Ge", "4a", 0.0718, 0.2185, 0.7511], ["Se", "4a", 0.125, 0.4795, 0.6737], ["Se", "4a", 0.1391, 0.0542, 0.2044], ["Se", "4a", 0.1467, 0.281, 0.9431], ["Se", "4a", 0.3242, 0.2394, 0.5079], ["Se", "4a", 0.3783, 0.2617, 0.1969], ["Se", "4a", 0.4543, 0.28, 0.8896]]}}, "values": {"formation_energy_eV_per_atom": -1.118, "energy_above_hull_meV_per_atom": 49, "cohesive_energy_eV_per_atom": 3.62, "band_gap_eV": 1.54, "gap_is_direct": true, "least_direct_gap_eV": 1.54, "density_g_per_cm3": 3.87, "volume_Å3_per_atom": 25.11, "magnetic_order": "none", "dimensions_of_bonding": 3, "is_polar": true, "nearest_neighbours_Å": {"Ge–Se": 2.31, "Mg–Se": 2.58}, "neighbours": {"Mg1 and Mg3": "4 Se at 2.59 to 2.63 Å [MgSe₄, with angles of 89 to 124°]", "Mg2": "5 Se at 2.61 to 3.07 Å", "Mg4": "5 Se (4 at 2.58 to 2.68 and 1 at 3.46 Å) [distorted MgSe₅ trigonal bipyramid; 1 more Se at 4.00 Å]", "Ge": "4 Se at 2.31 to 2.34 Å [GeSe₄ tetrahedron, angles 103 to 116°]", "Se1": "1 Ge at 2.33 Å and 3 Mg (1 at 2.61, 1 at 2.65 and 1 at 3.46 Å)", "Se2 and Se5": "1 Ge at 2.31 to 2.32 Å and 2 Mg at 2.61 to 2.76 Å", "Se3": "1 Ge at 2.34 Å and 3 Mg (1 at 2.62, 1 at 2.68 and 1 at 3.07 Å)", "Se4 and Se6": "4 Mg at 2.58 to 2.64 Å"}, "shortest_distances_of_other_pairs_Å": {"Mg–Ge": 3.53, "Mg–Mg": 3.87}, "lowest_mixture_of_other_formulas": [{"formula": "Mg2GeSe4", "space_group": "Pnma", "share_of_atoms": 0.636, "formation_energy_eV_per_atom": -0.992, "structure_is_from": "the Materials Project"}, {"formula": "MgSe", "space_group": "Fm-3m", "share_of_atoms": 0.364, "formation_energy_eV_per_atom": -1.473, "structure_is_from": "the Materials Project"}], "energy_above_that_mixture_meV_per_atom": 49}, "notes_on_the_results": {"notes": ["Through their 4 Se, Mg1 and Mg3 each share corners with 9 Mg (Mg–Se–Mg 97 to 140°) and 2 Ge. Through their 5 Se, Mg2 and Mg4 each share an edge with 1 Ge, and corners with 11 Mg (Mg–Se–Mg 99 to 140°) and 1 Ge. Through its 4 Se, Ge shares edges with 2 Mg, and corners with 6 Mg.", "No moments survive from a start with parallel spins.", "The band gap is direct, at Γ."], "on_the_method": {"known_error": "On compounds with a large volume per atom in our tests, it missed measured formation enthalpies by 0.06 eV per atom and volumes by 1.7% on average. Its competing phases and elements may have used any of our builds. Put on one zero, their energies agreed within 0.13 meV per atom in nine of ten, but about one magnetic run in fifty ended in another state."}}, "run_times": {"relaxation_and_ground_state": ["The learned potential PET-MAD, first guess at the structure, which DFT may not use (22 atoms): 14 s on 4 vCPUs (AMD EPYC).", "r²SCAN+rVV10 single point, 2 runs (22 atoms): 19 s (24 k-points, spin-polarised) and 21 s (72 k-points) on 16 vCPUs (AMD EPYC).", "r²SCAN+rVV10 relaxation (22 atoms, 24 k-points, 6 steps): 21 s on 16 vCPUs (AMD EPYC).", "r²SCAN+rVV10 single point with band energies, 2 runs (22 atoms, 24 k-points): 12 s (bands at 5 k-points) and 32 s (bands at 54 k-points) on 16 vCPUs (AMD EPYC).", "Together these used 29 vCPU-minutes."]}}